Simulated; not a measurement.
{"formula": "Sr2CrN3", "space_group": "P-1", "property": "point defect", "of": {"defect": "Si on N's site", "site": ["N", "2i", 0.3089, 0.9163, 0.4923]}, "method": {"name": "HSE06 supercell at one k-point, with the atoms held where r²SCAN left them after a search in PBEsol, and corrected for its size", "program": "VASP 6.6.1, with our DFT code for the band gap and the permittivities, and pydefect 0.10.1 for the correction", "known_error": "Only two deep acceptors' levels were checked, which were 0.06 and 0.13 eV deeper than measured."}, "notes": ["Charges from +1 to −1 were calculated, in a supercell of 60 atoms whose images lie 9.5 Å apart. There, at one mean-value k-point, away from Γ, VASP relaxed nine defect structures with PBEsol, and then, with r²SCAN, the best at each charge that the defect held. A relaxation stops, often at its first step in the second functional, once it is predicted to gain under 4 meV more in the first or 8 meV in the second, and that gain is counted. One that runs out of steps may have up to 50 meV left. The size correction (after Kumagai and Oba) uses a static permittivity of 14.7 to 16.5 by axis. Of three sites it is on the one that is lowest at a charge of −1, by 0.06 and 0.66 eV in PBEsol. Its other charges were started only there, and on another site its levels may differ.", "Only the nearest neighbours are listed, so longer bonds may be left out."], "caution": "Some of these results are doubtful; see the notes after them.", "values": {"host_band_gap_eV": 1.95, "stable_charges": null, "transition_levels": [{"charges": "+1/0", "above_valence_band_eV": null, "below_conduction_band_eV": null}, {"charges": "0/-1", "above_valence_band_eV": null, "below_conduction_band_eV": null}]}, "structure": {"cell": {"a": 5.716, "b": 5.952, "c": 6.644, "alpha": 72.94, "beta": 67.99, "gamma": 64.38}, "sites": [["Sr", "2i", 0.0839, 0.1851, 0.1699], ["Sr", "2i", 0.3416, 0.557, 0.3032], ["Cr", "2i", 0.3617, 0.0575, 0.6819], ["N", "2i", 0.1327, 0.3542, 0.7372], ["N", "2i", 0.3089, 0.9163, 0.4923], ["N", "2i", 0.4003, 0.8377, 0.909]], "relaxed_in": "r²SCAN", "starting_structure": "a measured one from the Crystallography Open Database"}, "ground_state": {"method": "r²SCAN", "program": "our DFT code", "energy_above_hull_meV_per_atom": 0, "magnetic_order": "none"}, "notes_on_the_results": {"notes": ["VASP then ran HSE06 on four of the defect's structures and on the perfect cell, with the atoms held. Those are the states that were stable in r²SCAN or might become so, and the hybrid hasn't tested any other charge. The valence-band top is the perfect cell's highest level, moved by r²SCAN's step from its k-point to the true top, and the gap of 2.0 eV is HSE06's by our DFT code.", "As the Fermi level rises through the gap, the defect's charge seems to go from +1 to 0, then −1. (+1/0) isn't settled, and came out 0.11 eV above the valence-band top and 1.84 eV below the conduction-band bottom. (0/−1) isn't settled, and came out 1.35 eV above the valence-band top and 0.60 eV below the conduction-band bottom.", "Counting from the valence-band top, the study from r²SCAN's energies, in the same gap, has (+1/0) at 0.58 eV; (0/−1) at 1.23 eV.", "At a charge of −1, it has 2 Cr at 2.20 to 2.24 Å, where N had 2 Cr at 1.86 Å, and lies 0.3 Å off the site. At a charge of 0, with one unpaired electron, it has 2 Cr at 2.20 to 2.25 Å, where N had 2 Cr at 1.86 Å, and lies 0.3 Å off the site. At a charge of +1, it has 2 Cr at 2.20 to 2.25 Å, where N had 2 Cr at 1.86 Å, and lies 0.4 Å off the site.", "At a charge of 0 the host's own atoms have taken moments in the hybrid, which the runs without spin lack. That can make it far too stable, so these levels and energies can't be trusted.", "The remaining notes are on the crystal's structure and ground state.", "At its size, the gap in r²SCAN is typically 20 to 40% too narrow, by our tests, and can be under half the real one."]}, "run_times": {"this_property": ["Our DFT code, r²SCAN single point (12 atoms, 48 k-points): 9 s on 4 vCPUs (AMD EPYC).", "Our DFT code, HSE06 single point with band energies (12 atoms, 100 k-points, bands at 6 k-points): 2.6 min on 16 vCPUs (AMD EPYC).", "Our DFT code, r²SCAN single point with band energies (12 atoms, 100 k-points, bands at 4 k-points): 16 s on 4 vCPUs (AMD EPYC).", "Our DFT code, r²SCAN DFPT Γ-point phonons, permittivity and Born charges with their ground state (12 atoms, 120 k-points, further k-points of its own for the field's response): 59 s on 16 vCPUs (AMD EPYC).", "pydefect, finite-size charge corrections, 25 runs: 2 to 3 s each on 4 vCPUs, summing to 58 s.", "Its runs, timed or not, include those on the perfect crystal, and the semilocal search for the defect's structures."]}}